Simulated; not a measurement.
{"formula": "Sr3P", "space_group": "R-3m", "property": "relaxed structure and formation energy", "method": {"name": "r²SCAN+rVV10", "program": "dft", "known_error": "On compounds with a large volume per atom in our tests, it missed measured formation enthalpies by 0.06 eV per atom and volumes by 1.7% on average. Its competing phases and elements may have used any of our builds. Put on one zero, their energies agreed within 0.13 meV per atom in nine of ten, but about one magnetic run in fifty ended in another state."}, "notes": ["A learned potential took the relaxation's first steps, and DFT finished it. No distortion of lower symmetry was looked for, except any that an order of spins or orbitals brings, so the crystal may be unstable against one.", "The hull is built from a list of measured and predicted phases of these elements, in the same method. Most of those were relaxed by a learned potential and then loosely by DFT, which in a few left the potential's cell as it was.", "The states at the Fermi level are averaged over about 0.1 eV.", "A label such as Sr1 counts that element's sites, in the structure's order.", "The formation energy is relative to fcc Sr (ferromagnetic in r²SCAN+rVV10, unlike the real metal; the moments lower that metal by about 8 meV per Sr atom) and black P (measured enthalpies usually start from red P or else from white P, which lies higher).", "Our list of phases has no other structure of this formula, so none was compared."], "caution": "Some of these results are doubtful; see the notes after them.", "structure": {"cell": {"a": 4.428, "c": 32.376}, "sites": [["Sr", "3a", 0, 0, 0], ["Sr", "6c", 0, 0, 0.2149], ["P", "3b", 0, 0, 0.5]], "relaxed_in": "r²SCAN+rVV10", "before_relaxation": {"source": "a calculated one from the Alexandria database", "space_group": "R-3m", "cell": {"a": 4.41, "c": 33.207}, "sites": [["Sr", "3a", 0, 0, 0], ["Sr", "6c", 0, 0, 0.2143], ["P", "3b", 0, 0, 0.5]]}}, "values": {"formation_energy_eV_per_atom": -0.736, "energy_above_hull_meV_per_atom": 75, "cohesive_energy_eV_per_atom": 3.08, "band_gap_eV": 0.0, "states_at_fermi_level_per_eV_per_atom": 0.47, "unenhanced_sommerfeld_coefficient_mJ_per_K2_per_mol_of_atoms": 1.12, "density_g_per_cm3": 2.66, "volume_Å3_per_atom": 45.82, "magnetic_order": "ferromagnetic", "kind_of_order_is_decided_in_this_method": false, "net_moment_μB_per_formula_unit": 0.76, "dimensions_of_bonding": 3, "is_polar": false, "nearest_neighbours_Å": {"Sr–P": 3.0, "Sr–Sr": 4.04}, "neighbours": {"Sr1": "12 Sr (6 at 4.43 and 6 at 4.61 Å) [cuboctahedron]", "Sr2": "3 P at 3.00 Å and 12 Sr (3 at 4.04, 6 at 4.43 and 3 at 4.61 Å)", "P": "6 Sr at 3.00 Å [PSr₆ octahedron, angles 85 to 95°]"}, "lowest_mixture_of_other_formulas": [{"formula": "Sr5P3", "space_group": "P6_3/mcm", "share_of_atoms": 0.667, "formation_energy_eV_per_atom": -1.217, "structure_is_by_analogy": true}, {"formula": "Sr", "share_of_atoms": 0.333}], "energy_above_that_mixture_meV_per_atom": 75}, "notes_on_the_results": {"notes": ["Through its 3 P, Sr2 shares edges with 3 Sr, and corners with 9 Sr (Sr–P–Sr 95 to 180°).", "The relaxed crystal is itself among the listed phases, one from Alexandria.", "The magnetic order is undecided, since no order with opposed spins was tried. DFT often gives a metal weak moments that the real one lacks, so this one's may not be real."]}, "run_times": {"relaxation_and_ground_state": ["The learned potential PET-MAD, first guess at the structure, which DFT may not use (4 atoms): 12 s on 4 vCPUs (Intel Xeon).", "r²SCAN+rVV10 single point, 4 runs (4 atoms): from 4 s (242 k-points, light settings) to 12 s (242 k-points, spin-polarised, light settings) on 4 vCPUs (AMD EPYC), summing to 35 s.", "r²SCAN+rVV10 relaxation, 4 runs (4 atoms): from 8 s (338 k-points, 5 steps) to 18 s (1,350 k-points, spin-polarised, 3 steps) on 16 vCPUs (AMD EPYC), summing to 47 s.", "r²SCAN+rVV10 single point with band energies (4 atoms, 1,350 k-points, bands at 144 k-points, spin-polarised): 18 s on 16 vCPUs (AMD EPYC).", "Together these used 20 vCPU-minutes."]}}